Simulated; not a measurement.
{"formula": "RbNbO(AsO4)Cl", "space_group": "P4/nmm", "property": "electric field gradients and quadrupole couplings", "method": {"name": "r²SCAN", "program": "dft", "known_error": "In our tests on 74 crystals, 83 quadrupole couplings of various elements lay typically 10% from the measured ones, and within 25% four times in five, though small ones can be far off."}, "notes": ["The gradients are for atoms at rest. Vzz is the tensor's principal value of largest size. A coupling is the size of eQVzz/h, for the isotope's tabulated quadrupole moment Q (Stone, IAEA, INDC(NDS)-0833, 2021). A site's number counts its element's sites in the structure's order.", "The remaining notes are on the crystal's structure and ground state.", "In a wide-gap oxide of Ti, V, Nb, Ta, Mo or W, the gap in r²SCAN is typically 0 to 15% below the measured edge of absorption, by our tests."], "structure": {"origin_choice": 2, "cell": {"a": 6.685, "c": 7.773}, "sites": [["Rb", "2a", 0.75, 0.25, 0], ["Nb", "2c", 0.25, 0.25, 0.4003], ["As", "2b", 0.75, 0.25, 0.5], ["O", "2c", 0.25, 0.25, 0.6199], ["O", "8i", 0.25, 0.5523, 0.3658], ["Cl", "2c", 0.25, 0.25, 0.0556]], "relaxed_in": "r²SCAN", "starting_structure": "a calculated one from the Materials Project"}, "values": {"sites": {"Rb": {"Vzz_1e21_V_per_m2": -0.021, "asymmetry": 0.0, "isotope": "87Rb", "quadrupole_coupling_size_MHz": 0.066, "highest_NQR_line_MHz": 0.033}, "Nb": {"Vzz_1e21_V_per_m2": -3.92, "asymmetry": 0.0, "isotope": "93Nb", "quadrupole_coupling_size_MHz": 30.4, "highest_NQR_line_MHz": 5.06}, "As": {"Vzz_1e21_V_per_m2": 0.87, "asymmetry": 0.0, "isotope": "75As", "quadrupole_coupling_size_MHz": 6.53, "highest_NQR_line_MHz": 3.27}, "O1": {"Vzz_1e21_V_per_m2": -5.97, "asymmetry": 0.0, "isotope": "17O", "quadrupole_coupling_size_MHz": 3.7, "highest_NQR_line_MHz": 1.11}, "O2": {"Vzz_1e21_V_per_m2": 12.8, "asymmetry": 0.02, "isotope": "17O", "quadrupole_coupling_size_MHz": 7.91, "highest_NQR_line_MHz": 2.37}, "Cl": {"Vzz_1e21_V_per_m2": 2.66, "asymmetry": 0.0, "Vzz_axis": "along c (towards a neighbouring Nb)", "isotope": "35Cl", "quadrupole_coupling_size_MHz": 5.26, "highest_NQR_line_MHz": 2.63}}}, "ground_state": {"method": "r²SCAN", "program": "dft", "energy_above_hull_meV_per_atom": 10, "magnetic_order": "none"}, "notes_on_the_results": {"notes": ["By Löwdin's projections, Cl's p orbital along the axis of Vzz holds 1.85 electrons, and the two across it 1.92 each on average. These counts move charge from anions to cations, so they compare only between sites with like neighbours, and to about 0.03 electron. In our tests an imbalance of under 0.2 electron followed the gradient poorly."]}, "run_times": {"this_property": ["r²SCAN single point with electric field gradients (18 atoms, 108 k-points): 15 s on 4 vCPUs (AMD EPYC).", "r²SCAN single point (18 atoms, 108 k-points): 19 s on 4 vCPUs (AMD EPYC).", "Together these used 2.3 vCPU-minutes."]}}